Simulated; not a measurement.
{"material": "amorphous SiO₂/largely crystalline HfO₂ with an oxide layer of 50% Ba and 50% Mg", "family": "dipole layers between amorphous silica and largely crystalline hafnia", "design": {"dopant": "Ba", "codopant": "Mg", "share": 50}, "added_cations_1e14_per_cm2": {"Ba": 3.63, "Mg": 3.63}, "method": "Learned potentials made this structure. NEP89 quenched the two films, and PET-MAD relaxed them, and then, with every mass set to 25 u, melted the middle of the stack at 5000 K, held it at 3200 K for 4.5 ps, cooled it to 1400 K in 9 ps and then to 100 K, and relaxed it. r²SCAN at 500 eV (PAW, Γ point, dipole correction) then relaxed it for up to 12 steps, towards 0.12 eV/Å. Atoms tagged 0 stayed where the potentials put them, and those tagged 2 moved as one body. The undoped stacks' and crystalline oxides' values were calculated beforehand in the DFT code, with the same PAW files. A threshold shift is the vacuum step of a blank, which is the same stack with a layer of HfO₂, less this stack's.", "check_against_measurements": "This method missed its check: for six elements, differences between mean shifts were 0.32 V off, where 0.25 was allowed and predicting no change gives 0.44. That supports a large change's direction, and not its size. The other quantities are unchecked. No measured shift was compared for Ba.", "limits": "There is no silicon channel, gate metal or fixed charge, and the layer was put at the interface by hand. The potentials have no explicit long-range electrostatics. PET-MAD's energies favour large dipoles more than r²SCAN's do, so it probably exaggerates differences between layers. The slab's free faces can set its gap. The melt's height is fixed by an assumed volume for each oxide, which the added thickness mostly repeats.", "note": "This is one small glass. Its step scatters from glass to glass by 0.6 to 1.2 V, depending on the layer, so only the mean of many is a prediction. A state's shares are as the DFT code divides it among the atoms, and another division would give other shares.", "zero_of_the_shifts": "The blank only adds HfO₂ to HfO₂, which should shift nothing, yet its vacuum step lies 0.26 ± 0.05 V from that of the stack with no layer, for an unknown cause. So the zero of these shifts is unsure by about that much, and those from the blank were mostly more negative than the measured ones.", "threshold_shift_of_all_cells_V": {"mean": -0.983, "standard_error": 0.074, "cells": 128, "mean_from_the_stack_with_no_layer": -0.718}, "r2SCAN": {"vacuum_step_hafnia_less_silica_eV": -0.929, "slab_gap_eV": 4.094, "highest_filled_state_shares": {"O": 0.95, "Si": 0.0, "Hf": 0.03, "Ba": 0.01, "Mg": 0.01}, "lowest_empty_state_shares": {"O": 0.59, "Si": 0.06, "Hf": 0.04, "Ba": 0.26, "Mg": 0.05}, "threshold_shift_V": -0.301, "largest_force_left_eV_per_angstrom": 0.098, "dopants": {"Ba": {"effective_coordination_number": 4.61, "oxygen_bond_angstrom": 2.701, "share_of_its_oxygens_on_Si": 0.29, "share_of_its_oxygens_on_Hf": 0.71}, "Mg": {"effective_coordination_number": 4.08, "oxygen_bond_angstrom": 2.033, "share_of_its_oxygens_on_Si": 0.4, "share_of_its_oxygens_on_Hf": 0.6}}, "Si_O_Si_bridges": 45, "oxygens_on_one_Si": 6, "O_O_bonds": 0}, "structure_from_the_learned_potentials": {"cell_angstrom": [10.5, 10.5, 29.0], "elements": "O Si O O Si Si O O O O O Si O Si O Si O O Si O O O O Si Si O Si O Si O Si O O O Si Si O O Si O O O Si O Si O Si Si Si O O O Si Si O O O Si O O O O O O O Si O O O O O O O O O Hf Hf O O O O O O O O Hf O O O O O O O Hf O O O O O O Hf Hf O O O O Hf O Hf Hf O O O Hf Hf O O O O Hf O O O Hf O Hf O O O Hf Hf Hf O Hf O Hf O Hf Hf Hf Hf O O Hf Ba O Mg O O Mg O Ba O O Mg Ba Mg O O Ba", "tags": "1000001100100110001011011011110010101011100100010011000011100010000010102122111222221221122212122111122111111221111212211121222222222211112211111111111111111111", "positions_angstrom": [[8.359, 9.44, 9.638], [5.124, 1.172, 6.235], [5.323, 3.706, 8.573], [8.865, 1.651, 5.938], [7.66, 2.62, 6.457], [10.136, 1.412, 6.908], [9.94, 3.838, 15.281], [1.046, 2.577, 13.877], [8.237, 4.099, 6.204], [4.528, 6.225, 8.579], [1.219, 0.388, 12.553], [8.641, 9.618, 8.065], [7.549, 8.554, 5.213], [2.108, 1.624, 13.064], [3.344, 1.128, 13.887], [0.167, 6.698, 8.599], [8.772, 8.165, 7.363], [3.753, 8.69, 9.04], [3.008, 10.064, 9.467], [9.89, 0.076, 7.786], [9.736, 4.313, 10.152], [5.904, 1.488, 12.577], [0.75, 8.021, 7.803], [9.649, 7.54, 11.503], [1.507, 9.366, 12.012], [2.434, 0.303, 8.098], [7.213, 8.744, 10.542], [8.058, 7.837, 11.584], [2.191, 3.578, 10.853], [3.288, 4.323, 9.961], [5.025, 7.752, 8.623], [9.002, 6.321, 5.394], [6.283, 1.739, 10.235], [10.246, 2.674, 7.936], [9.92, 2.865, 14.007], [6.013, 2.256, 8.77], [10.473, 8.724, 12.18], [3.163, 4.462, 7.175], [10.104, 2.754, 9.593], [1.304, 4.674, 11.732], [6.353, 9.838, 11.334], [3.552, 1.296, 5.854], [1.809, 5.321, 6.873], [4.054, 0.407, 10.479], [9.44, 5.14, 6.423], [1.423, 5.681, 8.426], [2.34, 0.419, 6.489], [10.168, 4.71, 11.655], [8.935, 7.883, 5.754], [7.305, 10.165, 7.34], [1.782, 9.605, 10.41], [9.398, 3.664, 12.64], [4.047, 4.688, 8.567], [1.264, 8.144, 6.254], [5.156, 1.198, 7.873], [0.493, 4.634, 6.153], [6.224, 7.817, 9.696], [5.482, 0.713, 11.228], [9.179, 1.778, 10.42], [9.471, 5.82, 7.9], [0.996, 1.225, 6.083], [10.416, 8.448, 5.35], [2.521, 8.458, 12.816], [2.024, 6.709, 6.007], [6.22, 2.295, 5.745], [6.49, 9.203, 6.292], [7.465, 2.416, 8.061], [5.609, 8.139, 7.147], [10.24, 7.171, 10.056], [2.268, 9.375, 5.966], [1.195, 2.646, 10.014], [5.518, 10.246, 5.557], [4.398, 5.039, 23.737], [3.105, 4.928, 19.603], [6.883, 10.288, 21.969], [8.358, 3.288, 23.356], [9.453, 6.712, 19.581], [5.125, 8.58, 20.155], [8.112, 6.596, 17.915], [1.633, 3.285, 21.97], [4.4, 8.537, 23.734], [6.88, 3.289, 21.974], [9.605, 3.296, 21.769], [4.401, 1.538, 23.734], [0.227, 6.667, 18.015], [5.768, 5.039, 22.264], [4.358, 10.29, 21.777], [8.034, 0.009, 17.901], [5.53, 10.29, 18.043], [1.633, 6.784, 21.973], [1.958, 1.533, 23.784], [9.653, 1.54, 23.722], [8.016, 3.26, 18.055], [0.519, 5.035, 22.256], [0.107, 10.225, 18.072], [7.212, 8.539, 23.785], [1.958, 5.032, 23.786], [0.237, 1.473, 20.122], [2.687, 9.981, 18.501], [5.581, 1.514, 20.102], [1.443, 1.282, 18.414], [0.522, 8.534, 22.253], [4.354, 6.79, 21.778], [5.61, 5.042, 20.119], [7.593, 8.489, 16.054], [0.526, 3.226, 18.174], [6.887, 1.593, 18.448], [2.642, 4.533, 16.648], [6.996, 8.503, 17.885], [0.523, 1.534, 22.253], [7.213, 1.537, 23.784], [1.441, 8.523, 16.078], [8.246, 1.548, 19.914], [9.311, 10.244, 19.641], [4.208, 3.356, 19.754], [1.958, 8.536, 23.784], [5.087, 2.158, 15.708], [6.882, 6.788, 21.974], [1.635, 10.285, 21.968], [4.605, 3.982, 16.134], [8.197, 8.517, 19.576], [2.805, 7.253, 18.549], [9.651, 5.04, 23.73], [9.515, 3.33, 19.604], [9.653, 8.536, 23.725], [8.359, 6.786, 23.357], [4.353, 3.293, 21.779], [9.606, 6.789, 21.768], [7.211, 5.038, 23.787], [3.104, 3.284, 23.363], [8.359, 10.286, 23.354], [5.77, 1.537, 22.262], [9.609, 10.288, 21.768], [3.105, 10.284, 23.36], [0.239, 8.517, 20.066], [6.842, 5.043, 18.373], [6.336, 5.005, 16.36], [4.297, 6.712, 19.648], [3.105, 6.784, 23.363], [5.771, 8.538, 22.262], [4.301, 10.371, 19.623], [8.298, 5.003, 19.859], [0.28, 5.045, 20.129], [1.309, 8.406, 18.018], [2.456, 6.358, 14.243], [8.985, 1.565, 13.875], [8.114, 1.796, 12.037], [1.732, 1.448, 16.496], [5.625, 6.898, 18.18], [4.744, 2.477, 13.767], [5.393, 3.316, 18.157], [9.656, 10.118, 15.593], [2.865, 2.614, 11.964], [3.084, 1.737, 19.509], [1.151, 3.287, 16.21], [8.327, 6.053, 15.359], [1.577, 5.191, 18.427], [9.788, 6.143, 12.348], [4.284, 4.385, 14.232], [3.739, 10.298, 15.884]]}, "structure_after_r2SCAN": {"cell_angstrom": [10.5, 10.5, 29.0], "elements": "O Si O O Si Si O O O O O Si O Si O Si O O Si O O O O Si Si O Si O Si O Si O O O Si Si O O Si O O O Si O Si O Si Si Si O O O Si Si O O O Si O O O O O O O Si O O O O O O O O O Hf Hf O O O O O O O O Hf O O O O O O O Hf O O O O O O Hf Hf O O O O Hf O Hf Hf O O O Hf Hf O O O O Hf O O O Hf O Hf O O O Hf Hf Hf O Hf O Hf O Hf Hf Hf Hf O O Hf Ba O Mg O O Mg O Ba O O Mg Ba Mg O O Ba", "tags": "1000001100100110001011011011110010101011100100010011000011100010000010102122111222221221122212122111122111111221111212211121222222222211112211111111111111111111", "positions_angstrom": [[8.357, 9.437, 9.634], [5.124, 1.172, 6.235], [5.323, 3.706, 8.573], [8.865, 1.651, 5.938], [7.66, 2.62, 6.457], [10.136, 1.412, 6.908], [9.966, 3.725, 15.307], [1.076, 2.525, 13.846], [8.237, 4.099, 6.204], [4.528, 6.225, 8.579], [1.23, 0.333, 12.538], [8.641, 9.618, 8.065], [7.549, 8.554, 5.213], [2.129, 1.565, 13.037], [3.358, 1.05, 13.858], [0.167, 6.698, 8.599], [8.772, 8.165, 7.363], [3.753, 8.69, 9.04], [2.998, 10.054, 9.475], [9.89, 0.076, 7.786], [9.73, 4.291, 10.158], [5.919, 1.471, 12.575], [0.75, 8.021, 7.803], [9.633, 7.507, 11.503], [1.495, 9.308, 12.008], [2.434, 0.303, 8.098], [7.214, 8.737, 10.537], [8.045, 7.817, 11.576], [2.195, 3.548, 10.849], [3.284, 4.314, 9.956], [5.025, 7.752, 8.623], [9.002, 6.321, 5.394], [6.267, 1.728, 10.227], [10.246, 2.674, 7.936], [9.956, 2.79, 14.008], [6.013, 2.256, 8.77], [10.45, 8.696, 12.169], [3.163, 4.462, 7.175], [10.102, 2.736, 9.598], [1.308, 4.641, 11.727], [6.35, 9.829, 11.323], [3.552, 1.296, 5.854], [1.809, 5.321, 6.873], [4.043, 0.395, 10.482], [9.44, 5.14, 6.423], [1.423, 5.681, 8.426], [2.34, 0.419, 6.489], [10.172, 4.672, 11.662], [8.935, 7.883, 5.754], [7.305, 10.165, 7.34], [1.777, 9.565, 10.406], [9.429, 3.624, 12.661], [4.047, 4.688, 8.567], [1.264, 8.144, 6.254], [5.156, 1.198, 7.873], [0.493, 4.634, 6.153], [6.229, 7.812, 9.685], [5.476, 0.705, 11.227], [9.182, 1.755, 10.422], [9.471, 5.82, 7.9], [0.996, 1.225, 6.083], [10.416, 8.448, 5.35], [2.484, 8.367, 12.803], [2.024, 6.709, 6.007], [6.22, 2.295, 5.745], [6.49, 9.203, 6.292], [7.465, 2.416, 8.061], [5.609, 8.139, 7.147], [10.222, 7.16, 10.05], [2.268, 9.375, 5.966], [1.196, 2.632, 9.998], [5.518, 10.246, 5.557], [4.346, 4.856, 23.805], [3.08, 4.752, 19.649], [6.831, 10.104, 22.038], [8.306, 3.105, 23.424], [9.426, 6.541, 19.656], [5.101, 8.407, 20.205], [8.077, 6.442, 18.016], [1.581, 3.102, 22.039], [4.349, 8.354, 23.802], [6.828, 3.106, 22.042], [9.553, 3.113, 21.837], [4.349, 1.355, 23.802], [0.187, 6.488, 18.067], [5.716, 4.856, 22.332], [4.306, 10.107, 21.845], [7.999, -0.164, 17.996], [5.481, 10.12, 18.096], [1.581, 6.602, 22.041], [1.906, 1.35, 23.852], [9.601, 1.357, 23.791], [8.004, 3.07, 18.127], [0.468, 4.852, 22.324], [0.065, 10.038, 18.132], [7.16, 8.356, 23.853], [1.906, 4.849, 23.854], [0.212, 1.287, 20.175], [2.637, 9.812, 18.558], [5.534, 1.334, 20.17], [1.394, 1.099, 18.464], [0.471, 8.351, 22.321], [4.302, 6.607, 21.846], [5.578, 4.865, 20.185], [7.575, 8.338, 16.161], [0.496, 3.052, 18.238], [6.86, 1.42, 18.543], [2.629, 4.383, 16.695], [6.957, 8.336, 17.983], [0.471, 1.351, 22.321], [7.162, 1.354, 23.852], [1.391, 8.361, 16.121], [8.207, 1.373, 20.008], [9.279, 10.065, 19.718], [4.18, 3.189, 19.817], [1.906, 8.353, 23.852], [5.036, 2.034, 15.752], [6.83, 6.604, 22.042], [1.584, 10.102, 22.036], [4.602, 3.86, 16.198], [8.164, 8.347, 19.666], [2.78, 7.094, 18.608], [9.599, 4.857, 23.798], [9.486, 3.153, 19.674], [9.601, 8.353, 23.793], [8.307, 6.603, 23.425], [4.301, 3.11, 21.847], [9.554, 6.606, 21.836], [7.159, 4.854, 23.855], [3.052, 3.101, 23.431], [8.307, 10.103, 23.422], [5.718, 1.354, 22.33], [9.557, 10.105, 21.836], [3.053, 10.101, 23.428], [0.211, 8.33, 20.122], [6.823, 4.866, 18.45], [6.365, 4.839, 16.427], [4.266, 6.539, 19.71], [3.053, 6.601, 23.431], [5.719, 8.355, 22.33], [4.262, 10.196, 19.674], [8.27, 4.82, 19.929], [0.248, 4.868, 20.191], [1.273, 8.227, 18.065], [2.448, 6.238, 14.276], [9.018, 1.494, 13.868], [8.137, 1.751, 12.056], [1.606, 1.264, 16.518], [5.589, 6.707, 18.239], [4.762, 2.398, 13.818], [5.374, 3.15, 18.212], [9.614, 10.04, 15.675], [2.871, 2.567, 11.938], [3.066, 1.582, 19.486], [1.131, 3.145, 16.291], [8.386, 5.947, 15.507], [1.544, 5.023, 18.501], [9.78, 6.108, 12.334], [4.295, 4.296, 14.296], [3.663, 10.212, 15.912]]}, "run_times": ["melt and quench of 2 cells with the learned potential PET-MAD, 64 runs (160 atoms): 2,010 to 4,848 s each on 4 vCPUs (AMD EPYC, Intel Xeon).", "r²SCAN relaxation, 128 runs (160 atoms): 110 to 1,041 s each on 16 vCPUs (AMD EPYC, Intel Xeon).", "HSE06 single point, 4 runs (160 atoms): 398 to 559 s each on 16 vCPUs (AMD EPYC)."]}